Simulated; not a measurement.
{"material": "amorphous SiO₂/largely crystalline HfO₂ with an oxide layer of 50% Be and 50% P, at 3.6×10¹⁴ cations/cm²", "family": "thinner and thicker dipole layers between amorphous silica and largely crystalline hafnia", "design": {"dopant": "P", "codopant": "Be", "share": 50, "cations": 4}, "added_cations_1e14_per_cm2": {"Be": 1.81, "P": 1.81}, "method": "Learned potentials made this structure. NEP89 quenched the two films, and PET-MAD relaxed them, and then, with every mass set to 25 u, melted the middle of the stack at 5000 K, held it at 3200 K for 4.5 ps, cooled it to 1400 K in 9 ps and then to 100 K, and relaxed it. r²SCAN at 500 eV (PAW, Γ point, dipole correction) then relaxed it for up to 12 steps, towards 0.12 eV/Å. Atoms tagged 0 stayed where the potentials put them, and those tagged 2 moved as one body. The undoped stacks' and crystalline oxides' values were calculated beforehand in the DFT code, with the same PAW files. A threshold shift is the vacuum step of a blank, which is the same stack with a layer of HfO₂, less this stack's. In trials with P alone, at eight cations a cell, no chain of bonds joined the silica to the hafnia in 3 of 16 cells. The shift of such a cell is that of two separate faces with the oxide between them, and not of a bonded gate stack. The blank's layer has as many cations as this one. What HSE06 adds to the blank is taken from a blank with eight. No cell was tested for whether bonds still join the silica to the hafnia.", "check_against_measurements": "At this dose the method failed its check. With La, Al and Y, mean shifts from the blank were 0.165 V off, where predicting no shift gives 0.166, though the three came out in the measured order. From the stack with no layer, which wasn't the check's zero, they were 0.05 V off. The measured values were interpolated or scaled from other doses, and the other elements and quantities are unchecked at this one. No measured shift was compared for Be. No measured shift was compared for P.", "limits": "There is no silicon channel, gate metal or fixed charge, and the layer was put at the interface by hand. The potentials have no explicit long-range electrostatics. PET-MAD's energies favour large dipoles more than r²SCAN's do, so it probably exaggerates differences between layers. The slab's free faces can set its gap. The melt's height is fixed by an assumed volume for each oxide, which the added thickness mostly repeats.", "note": "This is one small glass. Its step scatters from glass to glass by 0.6 to 1.2 V, depending on the layer, so only the mean of many is a prediction. A state's shares are as the DFT code divides it among the atoms, and another division would give other shares.", "zero_of_the_shifts": "The blank only adds HfO₂ to HfO₂, which should shift nothing, yet its vacuum step lies 0.21 ± 0.05 V from that of the stack with no layer, for an unknown cause. So the zero of these shifts is unsure by about that much, and those from the blank were mostly more negative than the measured ones. This layer's mean shift is negative from the blank and positive from the stack with no layer, so the calculation doesn't show which way it moves a threshold.", "threshold_shift_of_all_cells_V": {"mean": -0.17, "standard_error": 0.089, "cells": 127, "mean_from_the_stack_with_no_layer": 0.041}, "r2SCAN": {"vacuum_step_hafnia_less_silica_eV": -1.904, "slab_gap_eV": 3.915, "highest_filled_state_shares": {"O": 0.95, "Si": 0.0, "Hf": 0.05, "Be": 0.0, "P": 0.0}, "lowest_empty_state_shares": {"O": 0.43, "Si": 0.0, "Hf": 0.57, "Be": 0.0, "P": 0.0}, "threshold_shift_V": 0.441, "largest_force_left_eV_per_angstrom": 0.2, "dopants": {"Be": {"effective_coordination_number": 3.32, "oxygen_bond_angstrom": 1.588, "share_of_its_oxygens_on_Si": 0.29, "share_of_its_oxygens_on_Hf": 0.57}, "P": {"effective_coordination_number": 3.98, "oxygen_bond_angstrom": 1.534, "share_of_its_oxygens_on_Si": 0.25, "share_of_its_oxygens_on_Hf": 0.62}}, "Si_O_Si_bridges": 43, "oxygens_on_one_Si": 10, "O_O_bonds": 0}, "structure_from_the_learned_potentials": {"cell_angstrom": [10.5, 10.5, 28.0], "elements": "O Si O Si O O Si Si O Si O Si O O O O Si O O O O Si Si O O O Si O O O O O Si O O O O Si O O O O Si O O Si Si Si O O O Si O O Si O O O O O O Si Si O O O O O Si Si Si Si O O O O O Hf O Hf O Hf O O O O Hf O O O Hf O O O Hf Hf O O O O O Hf O O O Hf O O O O O Hf Hf Hf Hf Hf Hf O O Hf O O O O Hf Hf O Hf O O Hf O Hf O O O O Hf Hf Hf O O O O O O Be O O O O P P Be O", "tags": "11000111100000111010100001100110101010001001010000001100100111111111110012121112111122121221121111122122122212211212212221221212222211112212121111111111111", "positions_angstrom": [[3.032, 0.395, 13.104], [6.986, 2.225, 11.273], [5.775, 4.204, 5.638], [0.482, 7.724, 6.281], [7.397, 4.171, 7.648], [2.794, 3.738, 10.073], [5.636, 10.273, 11.085], [3.978, 7.019, 11.642], [6.984, 3.459, 12.311], [7.151, 4.893, 6.201], [1.87, 5.605, 8.516], [2.647, 4.184, 8.527], [4.549, 8.046, 6.539], [10.038, 4.964, 7.513], [7.086, 2.666, 9.737], [6.977, 5.346, 10.637], [6.407, 6.652, 9.895], [0.224, 9.252, 5.737], [7.691, 7.63, 9.72], [6.677, 8.81, 7.652], [5.6, 1.391, 11.407], [1.114, 0.074, 6.189], [10.056, 5.0, 5.881], [2.691, 8.866, 8.442], [0.391, 0.531, 7.558], [1.293, 4.818, 11.998], [2.786, 4.181, 11.658], [0.072, 7.45, 7.857], [1.223, 1.496, 5.408], [10.23, 5.733, 10.029], [1.272, 9.181, 13.405], [8.544, 4.627, 5.377], [2.876, 9.053, 10.037], [0.797, 4.043, 5.401], [0.408, 1.029, 12.331], [3.434, 2.932, 5.692], [6.828, 10.114, 9.991], [5.918, 7.465, 7.17], [4.088, 4.281, 7.791], [10.306, 6.548, 5.399], [3.974, 7.971, 12.912], [8.363, 1.619, 7.743], [0.286, 5.98, 8.537], [9.993, 3.23, 11.058], [2.669, 10.062, 6.243], [7.486, 4.974, 12.123], [9.507, 0.617, 8.365], [7.537, 9.067, 8.998], [5.611, 6.534, 8.462], [2.092, 7.518, 6.229], [8.942, 9.605, 8.47], [4.738, 3.371, 6.595], [8.284, 1.365, 11.798], [9.962, 1.03, 9.839], [7.131, 2.637, 8.132], [1.788, 3.089, 7.655], [4.03, 4.196, 15.114], [5.706, 2.26, 7.365], [6.842, 6.506, 6.233], [9.509, 3.904, 15.361], [4.287, 9.798, 10.368], [9.826, 1.645, 11.296], [2.998, 5.369, 15.565], [3.808, 5.438, 11.88], [3.216, 2.964, 12.561], [2.832, 7.544, 10.62], [5.408, 7.319, 10.947], [1.777, 9.941, 10.833], [1.615, 10.424, 12.395], [10.32, 4.782, 11.348], [1.808, 2.898, 6.017], [3.081, 8.616, 6.877], [6.071, 9.715, 12.532], [1.911, 9.031, 22.619], [6.891, 4.488, 15.575], [5.411, 9.029, 22.615], [5.168, 1.69, 14.286], [0.044, 9.166, 18.544], [8.759, 10.415, 18.982], [3.662, 2.632, 22.181], [6.482, 3.103, 17.675], [3.444, 6.843, 18.526], [1.91, 5.434, 19.076], [4.403, 8.28, 17.38], [3.664, 4.101, 20.79], [7.164, 4.1, 20.799], [1.485, 0.732, 16.875], [1.92, 6.588, 22.563], [1.567, 0.127, 18.742], [0.161, 4.104, 20.802], [7.161, 2.627, 22.186], [0.187, 4.356, 17.362], [2.726, 9.969, 16.061], [8.911, 6.587, 22.57], [4.608, 10.292, 17.085], [0.143, 6.159, 18.46], [1.462, 4.75, 15.237], [6.339, 0.782, 16.507], [1.59, 7.894, 18.64], [1.915, 3.78, 22.611], [7.165, 1.375, 20.599], [5.141, 2.829, 16.004], [3.67, 6.63, 20.605], [0.154, 1.378, 20.604], [5.098, 9.281, 15.251], [5.414, 5.219, 21.087], [0.159, 9.35, 20.805], [7.164, 6.628, 20.608], [0.984, 2.425, 15.932], [3.66, 9.349, 20.798], [8.909, 3.779, 22.619], [8.817, 8.361, 16.013], [6.399, 10.452, 14.304], [3.663, 7.881, 22.192], [2.942, 8.704, 14.372], [0.161, 7.883, 22.198], [8.911, 5.22, 21.095], [8.891, 2.228, 17.681], [5.413, 1.336, 22.551], [7.162, 7.88, 22.195], [3.66, 1.375, 20.599], [8.824, 5.159, 18.829], [7.164, 9.347, 20.801], [5.413, 6.585, 22.565], [7.326, 1.248, 18.367], [0.16, 2.632, 22.189], [5.508, 6.562, 18.912], [5.412, 10.463, 21.082], [0.164, 6.63, 20.613], [8.909, 9.031, 22.623], [1.91, 10.467, 21.088], [5.409, 3.778, 22.612], [6.908, 8.007, 18.963], [3.767, 1.672, 16.963], [3.401, 5.522, 17.103], [8.946, 7.852, 18.842], [1.91, 1.34, 22.556], [8.91, 10.467, 21.089], [8.355, 4.005, 17.215], [1.914, 5.22, 21.089], [2.784, 6.863, 15.003], [8.908, 1.337, 22.562], [5.664, 6.659, 15.393], [7.03, 8.306, 16.957], [9.07, 5.262, 12.292], [10.379, 9.978, 16.706], [3.847, 1.752, 13.18], [8.162, 9.699, 14.72], [8.183, 6.603, 15.181], [10.333, 7.297, 16.818], [6.722, 5.768, 13.345], [0.424, 3.85, 15.919], [6.855, 5.883, 14.888], [5.542, 7.948, 16.242], [5.761, 10.174, 18.859]]}, "structure_after_r2SCAN": {"cell_angstrom": [10.5, 10.5, 28.0], "elements": "O Si O Si O O Si Si O Si O Si O O O O Si O O O O Si Si O O O Si O O O O O Si O O O O Si O O O O Si O O Si Si Si O O O Si O O Si O O O O O O Si Si O O O O O Si Si Si Si O O O O O Hf O Hf O Hf O O O O Hf O O O Hf O O O Hf Hf O O O O O Hf O O O Hf O O O O O Hf Hf Hf Hf Hf Hf O O Hf O O O O Hf Hf O Hf O O Hf O Hf O O O O Hf Hf Hf O O O O O O Be O O O O P P Be O", "tags": "11000111100000111010100001100110101010001001010000001100100111111111110012121112111122121221121111122122122212211212212221221212222211112212121111111111111", "positions_angstrom": [[2.802, 0.342, 13.038], [6.915, 2.244, 11.267], [5.775, 4.204, 5.638], [0.482, 7.724, 6.281], [7.397, 4.171, 7.648], [2.753, 3.732, 10.069], [5.572, 10.291, 11.054], [3.861, 7.024, 11.652], [6.904, 3.466, 12.325], [7.151, 4.893, 6.201], [1.87, 5.605, 8.516], [2.647, 4.184, 8.527], [4.549, 8.046, 6.539], [10.038, 4.964, 7.513], [7.046, 2.691, 9.734], [6.878, 5.379, 10.692], [6.336, 6.685, 9.928], [0.224, 9.252, 5.737], [7.637, 7.645, 9.76], [6.677, 8.81, 7.652], [5.539, 1.403, 11.38], [1.114, 0.074, 6.189], [10.056, 5.0, 5.881], [2.691, 8.866, 8.442], [0.391, 0.531, 7.558], [1.194, 4.833, 11.978], [2.682, 4.193, 11.639], [0.072, 7.45, 7.857], [1.223, 1.496, 5.408], [10.178, 5.766, 10.018], [0.986, 9.107, 13.138], [8.544, 4.627, 5.377], [2.815, 9.077, 10.02], [0.797, 4.043, 5.401], [0.298, 1.078, 12.29], [3.434, 2.932, 5.692], [6.784, 10.104, 9.984], [5.918, 7.465, 7.17], [4.088, 4.281, 7.791], [10.306, 6.548, 5.399], [3.76, 7.928, 12.957], [8.363, 1.619, 7.743], [0.286, 5.98, 8.537], [9.852, 3.289, 11.036], [2.669, 10.062, 6.243], [7.383, 4.989, 12.171], [9.507, 0.617, 8.365], [7.537, 9.067, 8.998], [5.611, 6.534, 8.462], [2.092, 7.518, 6.229], [8.942, 9.605, 8.47], [4.738, 3.371, 6.595], [8.205, 1.376, 11.765], [9.931, 1.073, 9.826], [7.131, 2.637, 8.132], [1.788, 3.089, 7.655], [3.188, 4.015, 15.237], [5.706, 2.26, 7.365], [6.842, 6.506, 6.233], [8.718, 3.608, 15.297], [4.214, 9.826, 10.359], [9.723, 1.702, 11.264], [2.128, 5.237, 15.435], [3.719, 5.435, 11.868], [3.052, 2.963, 12.546], [2.734, 7.576, 10.626], [5.301, 7.34, 10.963], [1.667, 9.99, 10.703], [1.433, 10.409, 12.264], [10.212, 4.83, 11.346], [1.808, 2.898, 6.017], [3.081, 8.616, 6.877], [5.895, 9.705, 12.524], [1.039, 9.031, 22.61], [6.058, 4.206, 15.43], [4.539, 9.029, 22.606], [4.73, 1.62, 14.31], [-0.709, 9.256, 18.578], [7.941, 10.394, 18.993], [2.79, 2.631, 22.172], [5.686, 3.076, 17.677], [2.553, 6.802, 18.462], [1.058, 5.379, 19.066], [3.515, 8.094, 17.157], [2.792, 4.101, 20.781], [6.291, 4.1, 20.79], [0.896, 0.651, 16.852], [1.048, 6.588, 22.554], [0.856, 0.104, 18.765], [-0.711, 4.104, 20.793], [6.288, 2.627, 22.176], [-0.688, 4.387, 17.236], [2.038, 9.854, 15.928], [8.038, 6.587, 22.561], [3.921, 10.108, 16.99], [-0.66, 6.137, 18.406], [0.598, 4.614, 15.083], [5.675, 0.665, 16.554], [0.758, 7.877, 18.692], [1.043, 3.779, 22.602], [6.293, 1.374, 20.59], [4.442, 2.714, 15.991], [2.797, 6.629, 20.595], [-0.719, 1.378, 20.595], [4.483, 9.168, 15.177], [4.542, 5.218, 21.078], [-0.713, 9.349, 20.796], [6.292, 6.627, 20.599], [0.295, 2.379, 16.062], [2.788, 9.349, 20.789], [8.037, 3.778, 22.61], [8.068, 8.09, 16.286], [5.89, 10.317, 14.353], [2.79, 7.88, 22.182], [2.46, 8.52, 14.283], [-0.711, 7.882, 22.189], [8.039, 5.219, 21.085], [8.097, 2.253, 17.753], [4.54, 1.335, 22.542], [6.289, 7.879, 22.186], [2.788, 1.374, 20.59], [7.988, 5.173, 18.789], [6.291, 9.346, 20.791], [4.54, 6.585, 22.555], [6.558, 1.249, 18.357], [-0.712, 2.631, 22.18], [4.608, 6.527, 18.897], [4.54, 10.463, 21.072], [-0.709, 6.63, 20.604], [8.037, 9.03, 22.614], [1.038, 10.466, 21.078], [4.536, 3.777, 22.602], [5.982, 7.981, 18.936], [3.072, 1.474, 16.947], [2.307, 5.584, 16.979], [8.108, 7.889, 18.489], [1.037, 1.339, 22.546], [8.037, 10.466, 21.079], [7.563, 4.0, 17.158], [1.042, 5.22, 21.08], [2.112, 6.625, 14.637], [8.035, 1.336, 22.553], [5.007, 6.485, 15.235], [6.091, 8.152, 16.962], [8.968, 5.311, 12.317], [9.736, 9.971, 16.753], [3.556, 1.7, 13.15], [7.512, 9.415, 14.944], [7.449, 6.161, 15.726], [9.757, 7.172, 16.7], [6.576, 5.757, 13.412], [-0.384, 3.732, 15.866], [6.22, 5.657, 14.918], [4.774, 7.757, 16.139], [4.896, 9.963, 18.847]]}, "run_times": ["melt and quench of 2 cells with the learned potential PET-MAD, 64 runs (155 atoms): 3,953 to 5,178 s each on 4 vCPUs (AMD EPYC).", "r²SCAN relaxation, 128 runs (155 atoms): 99 to 904 s each on 16 vCPUs (AMD EPYC, Intel Xeon).", "HSE06 single point, 3 runs (155 atoms): 358 to 512 s each on 16 vCPUs (AMD EPYC)."]}